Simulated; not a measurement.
{"series": "H beside an impurity on one O site of amorphous InGaZnO₄ (at O70) in a stack of amorphous SiO₂ on amorphous InGaZnO₄ (model 2), by the impurity", "what_changes": "the impurity", "about": "These values are gathered from the members' own records, and the series may have further members that aren't given here. A pair of members is compared in the methods that have both. The methods disagree on it if two put it in opposite orders, each by more than any stated margin, and it's otherwise too close to tell if one is within that margin. Signs are counted likewise. A percentage is null where the mean size is within the margin. Agreement between methods doesn't show that they're right.", "quantities": [{"quantity": "the binding energy against the free atoms or radicals, in eV, with the Fermi level at mid-gap in amorphous InGaZnO₄"}, {"quantity": "the energy that passivation takes up, in eV, with atoms exchanged with their elements and the Fermi level at mid-gap in amorphous InGaZnO₄"}, {"quantity": "the level +3/+2 with the passivant, in eV over the valence edge of amorphous InGaZnO₄", "methods_and_checks": ["Plane-wave PAW DFT, with waves that fade out about a cutoff of 510 eV and end at 561, the one k-point (¼, ¼, ¼) and 0.01 eV of Gaussian smearing. The meta-GGA r²SCAN and the screened hybrid HSE06 each relaxed all the atoms, at a fixed lattice. The learned potential PET-MAD proposed the forms. Each defect is in its lowest held charge, and a group such as OH is whole unless a note says otherwise. A layer's band edges are calculated apart, in the same functional on a k-mesh, and lined up by the potential at its inner atoms. They are the bulk material's, and lack a thin layer's confinement, though a monolayer's are those of the lone sheet. A crystal's have r²SCAN's shift from spin–orbit coupling, which nothing else has, and a glass's lie in the tails of its bands. Against 10 measured activation energies of H₂'s reaction with dangling bonds and of the H's loss, with zero-point terms, HSE06 was 0.35 eV off on average (16% of their size). That missed our marks, but beat predicting no change between like cases. The others' mean misses were: HISS 0.36 eV (17%), r²SCAN 0.39 eV (18%). At the Si and Ge of a channel, its barriers counted from H₂ in the gas were on average 0.33 eV too low (21%), and its energies to free an H atom 0.48 eV too high (18%). Some of the measured barriers count from H₂ dissolved in the oxide, which could move that first error by 0.1 eV (6%) either way. Those are all in Si, SiGe, SiC or SiO₂, and no other material's, passivant's or step's energy was checked. r²SCAN's anharmonic X–H stretches were on average 2.6% from 12 measured ones, some of them on free surfaces. That failed our check, as it did no better between like cases than predicting no change. Against 10 measured levels of dangling bonds at Si and SiC under SiO₂, HSE06 was 0.58 eV off on average (28% of the gap). That failed our check, as it did no better between like cases than predicting no change. On Si its +1/0 levels were on average 0.31 eV too low (28%), and its 0/−1 levels 0.13 eV too high (12%). On SiC those of a C adatom over a second-layer C, which may not be the measured centre, were 2.01 eV too high (62%). Against 46 measured levels of main-group defects in bulk crystals, placed in the middle of such stacks' channels, HSE06 gave a value for 43, and was 0.13 eV off on average (7% of the gap). That missed our marks, but beat predicting no change between like cases. Against 24 measured levels of transition metals placed likewise, HSE06 was 0.18 eV off on average (13% of the gap). That passed our check. Against 9 measured levels in insulators, which are less surely assigned, HSE06 gave a value for 7, and was 0.54 eV off on average (8% of the insulator's calculated gap), mostly too low. That missed our marks, but beat predicting no change between like cases. Against 36 measured valence offsets at insulators, HSE06 was 0.73 eV off on average (36% of their size), mostly too low. That missed our marks, but beat predicting no change between like cases. HSE06's isotropic hyperfine couplings were a median of 22% from 9 measured ones. That missed our marks, but beat predicting no change between like cases. For amorphous SiO₂ on amorphous InGaZnO₄ (model 2), the HSE06 barrier for holes from amorphous InGaZnO₄ into amorphous SiO₂, as a mean over its interfaces, is 0.48 eV (30%) under one laboratory's measurement."], "members": [{"member": "C", "note": "In HSE06 these two charges are never the lowest together. In HSE06's charge +7 and +5 the passivant isn't bonded to C246, as it is in the rest. A level between the two sorts moves the passivant, which may have a barrier. This site's other passivants may count from the higher form, so their energies needn't compare with these. Bare: In HSE06's charge +5 every held start rebonded, so that the defect left the site at which it was made, or spread into the glass. A level to a charge that stayed includes that rearrangement, which needn't be undone when the carrier returns. Bare: In HSE06 these atoms have left their sites in the clean stack, by up to 3.1 Å: in charge +6, C246, Ga8, In39, Zn42, O73, O105, O215, O228 and O236; in charge +4, C246, Ga8, In39, Zn57, O73 and O225; in charge +3, C246, In39, Zn57 and O231; in charge +2, C246, In39 and O231; in charge +1 and 0, O231. The energies and levels of such a charge include that rearrangement. Bare: In charge +2 the atoms ended in different forms in HSE06 and r²SCAN, so part of their difference is one of structure. Bare: In HSE06's charge +6, +4, +3, +2, +1 and 0 the stack has rebonded well beyond the defect, and an atom over 5 Å away has moved by over 1 Å. Its energy and levels include that rearrangement. Bare: In HSE06 the far atoms' potential fits the model of charge +6 and +5 poorly, so its correction is less sure. With the passivant: In HSE06 these atoms have left their sites in the clean stack, by up to 2.7 Å: in charge +7, C246, Ga8, In39, Zn42, O69, O73, O105, O215, O228 and O236; in charge +5, C246, Ga8, In39, Zn57, O69, O73 and O225; in charge +3 and +2, C246 and Zn57; in charge +1, C246. The energies and levels of such a charge include that rearrangement. With the passivant: In HSE06's charge +7, +3, +2 and +1 the stack has rebonded well beyond the defect, and an atom over 5 Å away has moved by over 1 Å. Its energy and levels include that rearrangement. With the passivant: In HSE06 the far atoms' potential fits the model of charge +7 and +5 poorly, so its correction is less sure. ", "HSE06": 2.48, "HISS": 2.93, "TASK": 1.57}, {"member": "N", "note": "In HSE06 these two charges are never the lowest together. In HSE06's charge +6, +5, +4, +3, +2 and +1 the passivant isn't bonded to N246, as it is in the rest. A level between the two sorts moves the passivant, which may have a barrier. Bare: In HSE06 these atoms have left their sites in the clean stack, by up to 3.2 Å: in charge +5 and +4, O129 and O179; in charge +3 and +2, Zn57 and O69; in charge +1, O69. The energies and levels of such a charge include that rearrangement. Bare: In charge +4 the atoms ended in different forms in HSE06 and r²SCAN, so part of their difference is one of structure. Bare: In HSE06's charge +5, +4, +3 and +2 the stack has rebonded well beyond the defect, and an atom over 5 Å away has moved by over 1 Å. Its energy and levels include that rearrangement. Bare: In HSE06 the far atoms' potential fits the model of charge +5 and +4 poorly, so its correction is less sure. With the passivant: In HSE06 these atoms have left their sites in the clean stack, by up to 3.4 Å: in charge +6, +5 and +4, N246, O129 and O179; in charge +3, Zn57 and O69; in charge +2, O69. The energies and levels of such a charge include that rearrangement. With the passivant: In HSE06's charge +6, +5, +4 and +3 the stack has rebonded well beyond the defect, and an atom over 5 Å away has moved by over 1 Å. Its energy and levels include that rearrangement. With the passivant: In HSE06 the far atoms' potential fits the model of charge +6, +5 and +4 poorly, so its correction is less sure.", "TASK": 0.4}]}, {"quantity": "the level +2/+1 with the passivant, in eV over the valence edge of amorphous InGaZnO₄", "methods_and_checks": ["Plane-wave PAW DFT, with waves that fade out about a cutoff of 510 eV and end at 561, the one k-point (¼, ¼, ¼) and 0.01 eV of Gaussian smearing. The meta-GGA r²SCAN and the screened hybrid HSE06 each relaxed all the atoms, at a fixed lattice. The learned potential PET-MAD proposed the forms. Each defect is in its lowest held charge, and a group such as OH is whole unless a note says otherwise. A layer's band edges are calculated apart, in the same functional on a k-mesh, and lined up by the potential at its inner atoms. They are the bulk material's, and lack a thin layer's confinement, though a monolayer's are those of the lone sheet. A crystal's have r²SCAN's shift from spin–orbit coupling, which nothing else has, and a glass's lie in the tails of its bands. Against 10 measured activation energies of H₂'s reaction with dangling bonds and of the H's loss, with zero-point terms, HSE06 was 0.35 eV off on average (16% of their size). That missed our marks, but beat predicting no change between like cases. The others' mean misses were: HISS 0.36 eV (17%), r²SCAN 0.39 eV (18%). At the Si and Ge of a channel, its barriers counted from H₂ in the gas were on average 0.33 eV too low (21%), and its energies to free an H atom 0.48 eV too high (18%). Some of the measured barriers count from H₂ dissolved in the oxide, which could move that first error by 0.1 eV (6%) either way. Those are all in Si, SiGe, SiC or SiO₂, and no other material's, passivant's or step's energy was checked. r²SCAN's anharmonic X–H stretches were on average 2.6% from 12 measured ones, some of them on free surfaces. That failed our check, as it did no better between like cases than predicting no change. Against 10 measured levels of dangling bonds at Si and SiC under SiO₂, HSE06 was 0.58 eV off on average (28% of the gap). That failed our check, as it did no better between like cases than predicting no change. On Si its +1/0 levels were on average 0.31 eV too low (28%), and its 0/−1 levels 0.13 eV too high (12%). On SiC those of a C adatom over a second-layer C, which may not be the measured centre, were 2.01 eV too high (62%). Against 46 measured levels of main-group defects in bulk crystals, placed in the middle of such stacks' channels, HSE06 gave a value for 43, and was 0.13 eV off on average (7% of the gap). That missed our marks, but beat predicting no change between like cases. Against 24 measured levels of transition metals placed likewise, HSE06 was 0.18 eV off on average (13% of the gap). That passed our check. Against 9 measured levels in insulators, which are less surely assigned, HSE06 gave a value for 7, and was 0.54 eV off on average (8% of the insulator's calculated gap), mostly too low. That missed our marks, but beat predicting no change between like cases. Against 36 measured valence offsets at insulators, HSE06 was 0.73 eV off on average (36% of their size), mostly too low. That missed our marks, but beat predicting no change between like cases. HSE06's isotropic hyperfine couplings were a median of 22% from 9 measured ones. That missed our marks, but beat predicting no change between like cases. For amorphous SiO₂ on amorphous InGaZnO₄ (model 2), the HSE06 barrier for holes from amorphous InGaZnO₄ into amorphous SiO₂, as a mean over its interfaces, is 0.48 eV (30%) under one laboratory's measurement."], "members": [{"member": "C", "note": "In HSE06 these two charges are never the lowest together. In HSE06's charge +7 and +5 the passivant isn't bonded to C246, as it is in the rest. A level between the two sorts moves the passivant, which may have a barrier. This site's other passivants may count from the higher form, so their energies needn't compare with these. Bare: In HSE06's charge +5 every held start rebonded, so that the defect left the site at which it was made, or spread into the glass. A level to a charge that stayed includes that rearrangement, which needn't be undone when the carrier returns. Bare: In HSE06 these atoms have left their sites in the clean stack, by up to 3.1 Å: in charge +6, C246, Ga8, In39, Zn42, O73, O105, O215, O228 and O236; in charge +4, C246, Ga8, In39, Zn57, O73 and O225; in charge +3, C246, In39, Zn57 and O231; in charge +2, C246, In39 and O231; in charge +1 and 0, O231. The energies and levels of such a charge include that rearrangement. Bare: In charge +2 the atoms ended in different forms in HSE06 and r²SCAN, so part of their difference is one of structure. Bare: In HSE06's charge +6, +4, +3, +2, +1 and 0 the stack has rebonded well beyond the defect, and an atom over 5 Å away has moved by over 1 Å. Its energy and levels include that rearrangement. Bare: In HSE06 the far atoms' potential fits the model of charge +6 and +5 poorly, so its correction is less sure. With the passivant: In HSE06 these atoms have left their sites in the clean stack, by up to 2.7 Å: in charge +7, C246, Ga8, In39, Zn42, O69, O73, O105, O215, O228 and O236; in charge +5, C246, Ga8, In39, Zn57, O69, O73 and O225; in charge +3 and +2, C246 and Zn57; in charge +1, C246. The energies and levels of such a charge include that rearrangement. With the passivant: In HSE06's charge +7, +3, +2 and +1 the stack has rebonded well beyond the defect, and an atom over 5 Å away has moved by over 1 Å. Its energy and levels include that rearrangement. With the passivant: In HSE06 the far atoms' potential fits the model of charge +7 and +5 poorly, so its correction is less sure. ", "HSE06": 2.04, "HISS": 2.59, "TASK": 1.22}, {"member": "N", "note": "In HSE06 these two charges are never the lowest together. In HSE06's charge +6, +5, +4, +3, +2 and +1 the passivant isn't bonded to N246, as it is in the rest. A level between the two sorts moves the passivant, which may have a barrier. Bare: In HSE06 these atoms have left their sites in the clean stack, by up to 3.2 Å: in charge +5 and +4, O129 and O179; in charge +3 and +2, Zn57 and O69; in charge +1, O69. The energies and levels of such a charge include that rearrangement. Bare: In charge +4 the atoms ended in different forms in HSE06 and r²SCAN, so part of their difference is one of structure. Bare: In HSE06's charge +5, +4, +3 and +2 the stack has rebonded well beyond the defect, and an atom over 5 Å away has moved by over 1 Å. Its energy and levels include that rearrangement. Bare: In HSE06 the far atoms' potential fits the model of charge +5 and +4 poorly, so its correction is less sure. With the passivant: In HSE06 these atoms have left their sites in the clean stack, by up to 3.4 Å: in charge +6, +5 and +4, N246, O129 and O179; in charge +3, Zn57 and O69; in charge +2, O69. The energies and levels of such a charge include that rearrangement. With the passivant: In HSE06's charge +6, +5, +4 and +3 the stack has rebonded well beyond the defect, and an atom over 5 Å away has moved by over 1 Å. Its energy and levels include that rearrangement. With the passivant: In HSE06 the far atoms' potential fits the model of charge +6, +5 and +4 poorly, so its correction is less sure.", "HSE06": 0.33, "HISS": 0.56, "TASK": -0.87}], "agreement": {"margin": 0.05, "HISS against HSE06": {"on_each_member's_sign": {"agree": 2, "disagree": 0}, "on_each_pair's_order": {"agree": 1, "disagree": 0}, "mean_difference": 0.39, "mean_absolute_difference_as_percent_of_the_mean_size": 32.9, "mean_absolute_difference_in_changes_between_members_as_percent_of_their_mean_size": 18.7}, "TASK against HSE06": {"on_each_member's_sign": {"agree": 1, "disagree": 1}, "on_each_pair's_order": {"agree": 1, "disagree": 0}, "mean_difference": -1.01, "mean_absolute_difference_as_percent_of_the_mean_size": 85.2, "mean_absolute_difference_in_changes_between_members_as_percent_of_their_mean_size": 22.2}}}, {"quantity": "the level +1/0 with the passivant, in eV over the valence edge of amorphous InGaZnO₄", "methods_and_checks": ["Plane-wave PAW DFT, with waves that fade out about a cutoff of 510 eV and end at 561, the one k-point (¼, ¼, ¼) and 0.01 eV of Gaussian smearing. The meta-GGA r²SCAN and the screened hybrid HSE06 each relaxed all the atoms, at a fixed lattice. The learned potential PET-MAD proposed the forms. Each defect is in its lowest held charge, and a group such as OH is whole unless a note says otherwise. A layer's band edges are calculated apart, in the same functional on a k-mesh, and lined up by the potential at its inner atoms. They are the bulk material's, and lack a thin layer's confinement, though a monolayer's are those of the lone sheet. A crystal's have r²SCAN's shift from spin–orbit coupling, which nothing else has, and a glass's lie in the tails of its bands. Against 10 measured activation energies of H₂'s reaction with dangling bonds and of the H's loss, with zero-point terms, HSE06 was 0.35 eV off on average (16% of their size). That missed our marks, but beat predicting no change between like cases. The others' mean misses were: HISS 0.36 eV (17%), r²SCAN 0.39 eV (18%). At the Si and Ge of a channel, its barriers counted from H₂ in the gas were on average 0.33 eV too low (21%), and its energies to free an H atom 0.48 eV too high (18%). Some of the measured barriers count from H₂ dissolved in the oxide, which could move that first error by 0.1 eV (6%) either way. Those are all in Si, SiGe, SiC or SiO₂, and no other material's, passivant's or step's energy was checked. r²SCAN's anharmonic X–H stretches were on average 2.6% from 12 measured ones, some of them on free surfaces. That failed our check, as it did no better between like cases than predicting no change. Against 10 measured levels of dangling bonds at Si and SiC under SiO₂, HSE06 was 0.58 eV off on average (28% of the gap). That failed our check, as it did no better between like cases than predicting no change. On Si its +1/0 levels were on average 0.31 eV too low (28%), and its 0/−1 levels 0.13 eV too high (12%). On SiC those of a C adatom over a second-layer C, which may not be the measured centre, were 2.01 eV too high (62%). Against 46 measured levels of main-group defects in bulk crystals, placed in the middle of such stacks' channels, HSE06 gave a value for 43, and was 0.13 eV off on average (7% of the gap). That missed our marks, but beat predicting no change between like cases. Against 24 measured levels of transition metals placed likewise, HSE06 was 0.18 eV off on average (13% of the gap). That passed our check. Against 9 measured levels in insulators, which are less surely assigned, HSE06 gave a value for 7, and was 0.54 eV off on average (8% of the insulator's calculated gap), mostly too low. That missed our marks, but beat predicting no change between like cases. Against 36 measured valence offsets at insulators, HSE06 was 0.73 eV off on average (36% of their size), mostly too low. That missed our marks, but beat predicting no change between like cases. HSE06's isotropic hyperfine couplings were a median of 22% from 9 measured ones. That missed our marks, but beat predicting no change between like cases. For amorphous SiO₂ on amorphous InGaZnO₄ (model 2), the HSE06 barrier for holes from amorphous InGaZnO₄ into amorphous SiO₂, as a mean over its interfaces, is 0.48 eV (30%) under one laboratory's measurement."], "members": [{"member": "C", "note": "In HSE06 these two charges are never the lowest together. In HSE06's charge +7 and +5 the passivant isn't bonded to C246, as it is in the rest. A level between the two sorts moves the passivant, which may have a barrier. This site's other passivants may count from the higher form, so their energies needn't compare with these. Bare: In HSE06's charge +5 every held start rebonded, so that the defect left the site at which it was made, or spread into the glass. A level to a charge that stayed includes that rearrangement, which needn't be undone when the carrier returns. Bare: In HSE06 these atoms have left their sites in the clean stack, by up to 3.1 Å: in charge +6, C246, Ga8, In39, Zn42, O73, O105, O215, O228 and O236; in charge +4, C246, Ga8, In39, Zn57, O73 and O225; in charge +3, C246, In39, Zn57 and O231; in charge +2, C246, In39 and O231; in charge +1 and 0, O231. The energies and levels of such a charge include that rearrangement. Bare: In charge +2 the atoms ended in different forms in HSE06 and r²SCAN, so part of their difference is one of structure. Bare: In HSE06's charge +6, +4, +3, +2, +1 and 0 the stack has rebonded well beyond the defect, and an atom over 5 Å away has moved by over 1 Å. Its energy and levels include that rearrangement. Bare: In HSE06 the far atoms' potential fits the model of charge +6 and +5 poorly, so its correction is less sure. With the passivant: In HSE06 these atoms have left their sites in the clean stack, by up to 2.7 Å: in charge +7, C246, Ga8, In39, Zn42, O69, O73, O105, O215, O228 and O236; in charge +5, C246, Ga8, In39, Zn57, O69, O73 and O225; in charge +3 and +2, C246 and Zn57; in charge +1, C246. The energies and levels of such a charge include that rearrangement. With the passivant: In HSE06's charge +7, +3, +2 and +1 the stack has rebonded well beyond the defect, and an atom over 5 Å away has moved by over 1 Å. Its energy and levels include that rearrangement. With the passivant: In HSE06 the far atoms' potential fits the model of charge +7 and +5 poorly, so its correction is less sure. ", "HSE06": 2.72, "HISS": 3.23, "TASK": 1.47}, {"member": "N", "note": "In HSE06 these two charges are never the lowest together. In HSE06's charge +6, +5, +4, +3, +2 and +1 the passivant isn't bonded to N246, as it is in the rest. A level between the two sorts moves the passivant, which may have a barrier. Bare: In HSE06 these atoms have left their sites in the clean stack, by up to 3.2 Å: in charge +5 and +4, O129 and O179; in charge +3 and +2, Zn57 and O69; in charge +1, O69. The energies and levels of such a charge include that rearrangement. Bare: In charge +4 the atoms ended in different forms in HSE06 and r²SCAN, so part of their difference is one of structure. Bare: In HSE06's charge +5, +4, +3 and +2 the stack has rebonded well beyond the defect, and an atom over 5 Å away has moved by over 1 Å. Its energy and levels include that rearrangement. Bare: In HSE06 the far atoms' potential fits the model of charge +5 and +4 poorly, so its correction is less sure. With the passivant: In HSE06 these atoms have left their sites in the clean stack, by up to 3.4 Å: in charge +6, +5 and +4, N246, O129 and O179; in charge +3, Zn57 and O69; in charge +2, O69. The energies and levels of such a charge include that rearrangement. With the passivant: In HSE06's charge +6, +5, +4 and +3 the stack has rebonded well beyond the defect, and an atom over 5 Å away has moved by over 1 Å. Its energy and levels include that rearrangement. With the passivant: In HSE06 the far atoms' potential fits the model of charge +6, +5 and +4 poorly, so its correction is less sure.", "HSE06": 0.88, "HISS": 1.45, "TASK": -0.1}], "agreement": {"margin": 0.05, "HISS against HSE06": {"on_each_member's_sign": {"agree": 2, "disagree": 0}, "on_each_pair's_order": {"agree": 1, "disagree": 0}, "mean_difference": 0.54, "mean_absolute_difference_as_percent_of_the_mean_size": 30.0, "mean_absolute_difference_in_changes_between_members_as_percent_of_their_mean_size": 3.3}, "TASK against HSE06": {"on_each_member's_sign": {"agree": 1, "disagree": 1}, "on_each_pair's_order": {"agree": 1, "disagree": 0}, "mean_difference": -1.12, "mean_absolute_difference_as_percent_of_the_mean_size": 61.9, "mean_absolute_difference_in_changes_between_members_as_percent_of_their_mean_size": 14.7}}}]}